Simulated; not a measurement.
{"formula": "YSc2Zr", "space_group": "C2/m", "property": "electric field gradients and quadrupole couplings", "method": {"name": "r²SCAN", "program": "dft", "known_error": "In our tests on 74 crystals, none a known magnet or with a U, 83 quadrupole couplings lay typically 10% from the measured ones, but small ones can be far off, and in four salts with nearly degenerate d orbitals Fe's Mössbauer splittings were mostly 1.6 to 3 times too large."}, "notes": ["The gradients are for atoms at rest. Vzz is the tensor's principal value of largest size. A coupling is the size of eQVzz/h, for the isotope's tabulated quadrupole moment Q (Stone, IAEA, INDC(NDS)-0833, 2021). A site's number counts its element's sites in the structure's order.", "The gradients are those of the magnetic state, whose order, uneven filling of the orbitals or slight distortion can give a site a gradient or an asymmetry that the structure's symmetry forbids. Where it makes a site's atoms differ, the largest is given. An NQR line leaves out the hyperfine field of that order, which would split it."], "caution": "Some of these results are doubtful; see the notes after them.", "structure": {"cell": {"a": 15.39, "b": 3.333, "c": 8.355, "beta": 95.94}, "sites": [["Y", "4i", 0.1439, 0, 0.4369], ["Sc", "4i", 0.2339, 0, 0.8313], ["Sc", "4i", 0.458, 0, 0.2628], ["Zr", "4i", 0.0896, 0, 0.0618]], "relaxed_in": "r²SCAN", "starting_structure": "a calculated one from the Alexandria database"}, "values": {"sites": {"Y": {"Vzz_1e21_V_per_m2": 3.67, "asymmetry": 0.58}, "Sc1": {"Vzz_1e21_V_per_m2": 1.33, "asymmetry": 0.53, "Vzz_axis": "at 39° to its shortest bond (to Zr)", "isotope": "45Sc", "quadrupole_coupling_size_MHz": 7.07, "highest_NQR_line_MHz": 1.47}, "Sc2": {"Vzz_1e21_V_per_m2": -1.47, "asymmetry": 0.13, "Vzz_axis": "along b (towards a neighbouring Sc)", "isotope": "45Sc", "quadrupole_coupling_size_MHz": 7.84, "highest_NQR_line_MHz": 1.68}, "Zr": {"Vzz_1e21_V_per_m2": -4.65, "asymmetry": 0.78, "isotope": "91Zr", "quadrupole_coupling_size_MHz": 19.8, "highest_NQR_line_MHz": 5.42}}}, "ground_state": {"method": "r²SCAN", "program": "dft", "energy_above_hull_meV_per_atom": 62, "magnetic_order": "antiferromagnetic", "kind_of_order_is_decided_in_this_method": false}, "notes_on_the_results": {"notes": ["At Y and Zr, a coarser mesh of k-points may change the gradient by up to a quarter, or by 0.04 × 10²¹ V/m² where it is small.", "The remaining notes are on the crystal's structure and ground state.", "The magnetic order is undecided, since the lowest states are too close to rank with confidence. DFT often gives a metal weak moments that the real one lacks, so this one's may not be real."]}, "run_times": {"this_property": ["r²SCAN single point with electric field gradients, with its SCF unconverged (16 atoms, 500 k-points, spin-polarised): 12 min on 16 vCPUs (AMD EPYC).", "r²SCAN single point with electric field gradients (16 atoms, 500 k-points, spin-polarised): 50 min on 32 vCPUs (AMD EPYC).", "r²SCAN single point with electric field gradients (16 atoms, 225 k-points, spin-polarised): 19 min on 16 vCPUs (AMD EPYC).", "Together these used 35 vCPU-hours."]}}